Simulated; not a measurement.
{"material": "amorphous Sb₅₀Ga₁₃Si₇S₃₀", "nominal_atomic_percent": {"Ga": 13.0, "S": 30.0, "Sb": 50.0, "Si": 7.0}, "how_its_cells_were_made": "A learned potential (a NEP) cooled 6 melts of about 100 atoms (starting temperature 1200 K) at 0.7 K/ps, under 0.3 GPa, and another, PET-MAD, annealed them. VASP, in r²SCAN+rVV10 without spin, then relaxed each glass's atoms and volume at 0 K. The melts were cooled under a load, which was chosen to bring six trial glasses near their measured densities. So fast a quench leaves more disorder than a real glass has, and the composition may really crystallise or unmix.", "caution": "Some of these results are doubtful; see the notes after them.", "cell": "Number 2 of 6. One cell's values scatter about the glass's.", "atoms_in_the_cell": {"Ga": 13, "S": 31, "Sb": 51, "Si": 7}, "structure": {"method": "A learned potential's quench, last relaxed in r²SCAN+rVV10 by our DFT code.", "cubic_cell_side_angstrom": 14.368, "positions_angstrom": {"Ga": [[1.05, 0.6, 9.66], [7.92, 11.16, 8.19], [5.63, 3.39, 6.66], [0.08, 12.08, 7.89], [4.8, 6.9, 5.05], [11.6, 9.72, 9.3], [11.18, 11.21, 6.6], [9.14, 7.09, 10.35], [14.29, 8.54, 11.38], [6.07, 6.01, 8.53], [12.78, 14.11, 11.14], [5.93, 9.48, 10.31], [3.86, 1.2, 4.18]], "S": [[6.24, 2.55, 11.55], [7.98, 8.9, 11.28], [10.19, 11.51, 8.77], [2.0, 1.92, 8.05], [13.4, 13.97, 8.82], [7.62, 1.8, 0.35], [6.38, 13.76, 12.26], [3.44, 6.71, 11.59], [8.4, 0.51, 9.51], [4.96, 3.86, 8.85], [6.29, 11.55, 9.65], [3.76, 2.97, 5.63], [5.91, 0.86, 3.19], [4.47, 9.97, 12.02], [7.36, 1.97, 6.44], [5.53, 4.15, 2.12], [4.88, 7.97, 8.83], [6.38, 5.57, 6.26], [1.67, 9.11, 9.85], [12.45, 9.76, 11.36], [14.22, 6.24, 11.2], [7.33, 12.96, 6.71], [2.5, 3.69, 11.13], [10.58, 7.74, 8.69], [13.09, 10.15, 7.57], [5.22, 0.4, 8.91], [1.9, 5.5, 8.49], [7.67, 5.45, 9.97], [4.39, 1.5, 0.03], [1.31, 9.03, 13.17], [10.6, 6.43, 11.92]], "Sb": [[1.79, 7.71, 2.6], [6.15, 7.84, 2.86], [12.13, 5.48, 8.34], [12.44, 3.47, 13.3], [10.45, 0.03, 12.4], [2.43, 11.41, 8.95], [10.26, 3.3, 2.77], [8.54, 9.3, 0.82], [8.96, 13.12, 4.53], [2.38, 3.35, 2.85], [6.87, 11.62, 1.04], [4.91, 9.16, 6.57], [12.77, 4.76, 2.24], [10.82, 2.68, 5.51], [11.58, 2.85, 9.38], [12.41, 9.32, 0.74], [14.13, 2.36, 3.33], [9.28, 10.18, 4.85], [3.37, 13.36, 5.63], [8.82, 5.69, 3.23], [7.08, 7.74, 13.31], [9.41, 13.06, 1.37], [11.89, 12.53, 2.89], [0.52, 0.58, 13.87], [13.48, 3.64, 5.84], [13.77, 2.27, 11.04], [6.38, 10.6, 3.64], [2.42, 5.73, 4.54], [7.75, 8.89, 6.93], [1.94, 4.08, 0.13], [2.46, 13.26, 11.13], [10.46, 11.03, 13.89], [0.51, 13.12, 5.46], [4.08, 7.92, 0.93], [13.1, 6.25, 4.66], [1.58, 14.04, 2.03], [11.6, 13.62, 5.54], [9.07, 5.59, 13.62], [12.11, 0.97, 0.28], [3.31, 11.97, 1.07], [0.28, 6.32, 0.59], [0.06, 12.51, 12.51], [0.58, 10.43, 4.31], [4.61, 5.19, 0.0], [12.11, 9.76, 3.55], [9.71, 4.83, 7.02], [0.48, 11.42, 1.6], [10.04, 2.87, 11.79], [10.67, 6.8, 1.3], [3.57, 11.15, 3.81], [10.38, 6.92, 5.23]], "Si": [[7.07, 0.4, 7.82], [6.55, 0.68, 10.55], [5.83, 2.12, 1.52], [2.81, 8.76, 11.7], [6.17, 1.28, 13.24], [2.8, 3.62, 9.0], [1.81, 5.67, 10.64]]}}, "density": {"method": "The volume that VASP's r²SCAN+rVV10 gave after the learned potential's quench.", "known_error": "It was about 4% under the measured density in 32 chalcogenide glasses and films.", "g_per_cm3": 4.65}, "thermal_conductivity": {"method": "Calculated by the harmonic theory of Allen and Feldman, in r²SCAN+rVV10 without spin, by our plane-wave PAW DFT code. That relaxed the cell's atoms again at its volume, to 0.003 eV/Å, and found its force constants by perturbation theory, at 420 eV and Γ. They were interpolated to 4×4×4 wavevectors. The long-ranged forces of the Born charges are left out in this cell, where the filled and empty levels at that k-point, which may be a defect's, lie within 0.5 eV, and the levels there are smeared by 0.05 eV. A mode's diffusivity sums its couplings to the others by the heat flux, and we gave that sum's delta function a Gaussian's standard deviation of 0.47 meV, which is four spacings of the lower half of the modes. The modes have Bose–Einstein statistics, and the structure is frozen at every temperature. Anharmonicity, the long free paths of sound waves, any electrons' heat and a film's interfaces are left out.", "known_error": "It usually reads low, and it failed its check on changes. For about 35 chalcogenide glasses and films at room temperature, it gave a median of about 0.75 of the measured value, and 0.6 to 1.15 for eight in ten. Most bulk selenides read about 0.7, as did Ge₂Sb₂Te₅, the best-measured film, while one laboratory's films and two Te-rich glasses mostly read high. It followed the changes among bulk Ge–Ga–Se glasses, but among like tellurides it did worse than assuming none. Other temperatures are unchecked, and many such glasses soften or crystallise below 600 K.", "at_300_k_w_per_m_k": 0.138, "along_x_y_and_z_at_300_k_w_per_m_k": [0.144, 0.135, 0.136], "by_temperature_w_per_m_k": {"100 K": 0.123, "150 K": 0.131, "200 K": 0.135, "250 K": 0.137, "300 K": 0.138, "400 K": 0.14, "500 K": 0.14, "600 K": 0.141}}, "notes_on_the_results": {"caution": ["Some or all of this glass's cells have partly unmixed, into domains about as wide as a cell. So the values can depend on the cell's size, and needn't be a uniform glass's."]}, "run_times": ["r²SCAN+rVV10 relaxation, perturbation theory and Allen–Feldman sums in our DFT code (102 atoms): 2,748 s on 16 vCPUs (AMD EPYC)."]}